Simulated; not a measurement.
{"formula": "Ba7SrPd3", "space_group": "Cm", "property": "surface energy and work function", "of": {"face": "(2 0 -1)", "terminations": ["3 Ba, with Sr at 0.10 Å beneath it as cut", "4 Ba, with 3 Pd at 1.76 Å beneath it as cut"]}, "method": {"name": "r²SCAN+rVV10 on a slab", "program": "dft", "known_error": "In our r²SCAN tests, work functions were 0.2 eV too low on average and up to 0.7 (37 faces of 16 crystals), and five elements' mean surface energies within 21% of measurement; compounds' are untested."}, "notes": ["The surface stress is rough: in our test on one face of a metal, it went from 0.8 to 1.9 N/m with the mesh and the thickness.", "Layers, chains or molecules can stay where the learned potential left them, with forces under the limit, so the outer atoms' moves are unsure.", "The cut breaks no bond between nearest neighbours.", "The slab's two sides differ, so its energy and stress are their means, and any pair of numbers is in the order of the terminations.", "The slab is bare and stoichiometric. A learned potential (PET-OMat) chose its cut and starting positions, from which r²SCAN+rVV10 relaxed it, with its middle held. A reconstruction may have been missed, and no other thickness was tried."], "values": {"mean_surface_energy_J_per_m2": 0.3, "cleavage_energy_meV_per_A2": 37.0, "work_function_eV": [2.52, 2.49], "mean_tensile_surface_stress_averaged_over_directions_N_per_m": -0.2, "outer_atoms_move_out_from_slab_middle_A": [{"Ba": -0.03}, {"Ba": -0.04}]}, "structure": {"cell": {"a": 14.95, "b": 9.043, "c": 10.782, "beta": 133.63}, "sites": [["Ba", "2a", 0, 0, 0], ["Ba", "2a", 0.0715, 0, 0.6712], ["Ba", "2a", 0.5012, 0, 0.994], ["Ba", "4b", 0.253, 0.2445, 0.5054], ["Ba", "4b", 0.3178, 0.2429, 0.1626], ["Sr", "2a", 0.5618, 0, 0.6641], ["Pd", "2a", 0.2848, 0, 0.334], ["Pd", "4b", 0.0355, 0.2501, 0.8324]], "relaxed_in": "r²SCAN+rVV10", "starting_structure": "a calculated one from the Alexandria database", "slab": {"atoms": 22, "thickness_A": 15.0, "surface_cell": {"a": 9.02, "b": 9.02, "gamma": 119.8}}}, "ground_state": {"method": "r²SCAN+rVV10", "program": "dft", "energy_above_hull_meV_per_atom": 8, "magnetic_order": "none"}, "run_times": {"this_property": ["The learned potential PET-OMat, first guess at the structure, which DFT may not use (11 atoms): 10 s on 4 vCPUs (AMD EPYC).", "The learned potential PET-OMat, screening and relaxations of candidate slabs, 3 runs (at most 112 atoms): from 54 s (1 face) to 1.9 min (14 faces) on 16 vCPUs, summing to 4.0 min.", "r²SCAN+rVV10 relaxation in a fixed cell, 5 runs (22 atoms, cell with vacuum): from 58 s (16 k-points, 4 steps) to 2.3 min (20 k-points, 5 steps) on 16 vCPUs (Intel Xeon), summing to 9.1 min.", "r²SCAN+rVV10 single point, 8 runs: from 24 s (11 atoms, 324 k-points) to 2.4 min (11 atoms, 420 k-points) on 16 vCPUs, summing to 12 min.", "Together these used 6.6 vCPU-hours.", "These runs were for 5 cuts of its faces together."]}}